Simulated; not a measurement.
{"formula": "Cs2PbNiCl6", "space_group": "Fm-3m", "property": "refractive index and optical absorption", "method": {"name": "r²SCAN+U+rVV10 by independent particles, moved to HSE06's gap, without excitons, local fields, phonons or spin–orbit coupling", "program": "dft", "known_error": "We have no test on magnets, and in our tests on 54 other crystals with direct gaps over 1.2 eV, it missed the refractive index measured below the gap by 3% on average."}, "notes": ["In a magnet one shift for all transitions is crude, and those within an ion's own shell, which colour many such crystals, are missing. Its magnetic order, with its orbitals, has less symmetry than the given structure, and so adds to any difference between polarisations. Domains, or warmth, would average that part out. If p, d or f levels of Pb form a band edge, spin–orbit coupling mixes them, which can brighten a weak or forbidden transition, though not one that parity forbids.", "Spin–orbit coupling, which is left out, narrows the band gap by an estimated 0.15 eV, and may move the onsets by as much.", "The onsets share the error of HSE06's gap. In our tests on 44 magnetic insulators of 3d metals, HSE06 missed the measured gap, mostly an edge of absorption, by 0.7 eV on average, and was usually too wide.", "The remaining notes are on the crystal's structure and ground state.", "In our tests on five chlorides and bromides, the gap in r²SCAN with a U was up to 1.5 eV too narrow.", "With spin–orbit coupling a gap in r²SCAN+U+rVV10 is usually too narrow, so it needn't be nearer the real one than the gap without.", "r²SCAN+U+rVV10 can choose the wrong magnetic order, or give one to a crystal that really has none."], "caution": "Some of these results are doubtful; see the notes after them.", "structure": {"cell": {"a": 10.477}, "sites": [["Cs", "8c", 0.25, 0.25, 0.25], ["Pb", "4a", 0, 0, 0], ["Ni", "4b", 0.5, 0.5, 0.5], ["Cl", "24e", 0.2693, 0, 0]], "relaxed_in": "r²SCAN+U+rVV10 (U = 2.4 eV on Ni)", "starting_structure": "a calculated one from the Alexandria database"}, "values": {"refractive_index_at_long_wavelengths": 1.91, "electronic_permittivity": 3.64, "refractive_index_at_589_nm": 1.98, "abbe_number": 16, "onset_of_direct_absorption_at_1_per_μm_eV": 3.48, "onset_above_band_gap_eV": 0.09, "onset_of_direct_absorption_at_10_per_μm_eV": 3.6, "direct_absorption_at_589_nm_per_μm": 0, "efficiency_of_an_ideal_solar_cell_0.5_μm_thick_by_direct_absorption_percent": 1.3}, "ground_state": {"method": "r²SCAN+U+rVV10", "program": "dft", "energy_above_hull_meV_per_atom": 21, "magnetic_order": "antiferromagnetic"}, "notes_on_the_results": {"notes": ["Every transition is moved up by 0.79 eV, which makes the least direct gap 3.48 eV, as in HSE06. The band gap in HSE06 is 3.39 eV, and without phonons nothing is absorbed between the two.", "The transition across r²SCAN+U+rVV10's least direct gap is weak: its Kane energy 2|p|²/m is 0.71 eV, as a mean over polarisations. The first transition at that point whose mean Kane energy is 1 eV or more lies 0.14 eV higher.", "The polarisations' onsets lie close together: their spread, from where one reaches 1 per μm to where all do, is 0.07 eV.", "Up to 10 eV, the mean ε₂, smoothed by 0.1 eV, has peaks of 2.6 at 3.7 eV, 1.7 at 4.7 eV and 4.4 at 6.3 eV.", "The order of its spins splits polarisations that the given structure makes alike, so the spread of the onsets is unsure, and the birefringence may owe something to that order."]}, "run_times": {"this_property": ["HSE06 single point with band energies (20 atoms, 16 k-points, bands at 3 k-points, spin-polarised): 2.8 min on 16 vCPUs (AMD EPYC).", "r²SCAN+U+rVV10 single point with independent-particle optics (20 atoms, 64 k-points, 204 bands, k·p interpolation between the k-points, spin-polarised): 69 s on 16 vCPUs (Intel Xeon).", "r²SCAN+U+rVV10 single point with independent-particle optics (20 atoms, 64 k-points, 1 k-point for the optics, 53 empty bands, spin-polarised): 30 s on 16 vCPUs (AMD EPYC).", "Together these used 72 vCPU-minutes."]}}